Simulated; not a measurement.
{"material": "amorphous Si₀.₆Al₀.₄O₁.₁N₀.₄₇ on 4H-SiC", "family": "amorphous insulators on GaN and silicon carbide", "design": {"channel": "4H-SiC", "host": "Si", "guest": "Al", "share": 0.4, "nitrogen": 0.3}, "what": "band alignment of amorphous Si₀.₆Al₀.₄O₁.₁N₀.₄₇ on 4H-SiC(0001)", "method": "The line-up is the mean of 10 stacks in r²SCAN, and the insulator's edges are the median of 6 vibrating cells in dielectric-dependent PBE0. All were quenched with the learned potential PET-MAD. The channel's edges are HSE06's, with spin–orbit coupling. The code is our DFT code, but for the channel's lattice and spin–orbit shift and the permittivity, which are VASP's. The interfaces are abrupt, with no interlayer. A stack has a gap if r²SCAN gives it over 0.3 eV at its one k-point. The others are averaged in, and the barriers are unsound if they are the majority. The optical permittivity is from r²SCAN in VASP.", "check_against_measurements": {"summary": "Barriers for holes were compared with 18 photoemission values from three groups, mostly of simple oxides on GaN. A change of insulator within one group's values was 0.63 eV off, against 1.03 eV for predicting no change, but among the metal oxides alone it was hardly better than predicting no change. Barriers for electrons failed the same check (1.6 eV off, no better than no change), and oxynitrides, the interface's own dipole and the other properties are unchecked.", "properties": {"barrier for holes": {"bar": "missed, with an error in a change of 0.63 eV, where 0.5 was allowed and predicting no change gives 1.03", "least_change_taken_as_resolved": "0.65 eV"}}, "failed": {"barrier for electrons": "an error in a change of 1.63 eV, against a bar of 0.50 and 1.60 for predicting no change"}}, "known_limit": "Against 12 measured cases on GaN and SiC, ten of this method's conduction edges were within about 0.8 eV, as often high as low. MgO's was about 3 eV too low, and that of an oxide of Al and Ti 1.5 eV too high. So a change in the barrier for electrons between insulators was no better than predicting none.", "caveats": ["By our own rule, a cell is partly crystallised if its cations' strongest Bragg peak is over half a perfect crystal's. Glassy ones have 0.15 to 0.4 of it, and some lie between.", "The hybrid's gaps of these glasses can miss those of real films by about 2 eV either way. Silica's is 9.9 eV against a measured 8.9 (Afanas'ev and Stesmans, 2000), and MgO's barriers on GaN are 2.3 eV for holes and 0.1 for electrons, against a measured 1.2 and 2.8 (Supardan and colleagues, 2019)."], "against_photoemission": "This very pair wasn't compared. In the check's SiO₂ on 4H-SiC, the insulator's conduction edge over the channel's valence edge is 0.13 eV above one group's measured value, and the barrier for holes is 0.88 eV above one group's measured value. Nitrogen moves the valence edge, and this design may miss by another amount.", "percent_of_stacks_with_a_gap": 100.0, "channel_gap_ev": 3.137, "values": {"electron_barrier_ev": 1.718, "hole_barrier_ev": 1.427, "insulator_gap_ev": 6.282, "density_g_cm3": 2.559, "optical_permittivity": 2.725}, "standard_errors_of_sampling": {"electron_barrier_ev": 0.211, "hole_barrier_ev": 0.198, "insulator_gap_ev": 0.124, "density_g_cm3": 0.052, "optical_permittivity": 0.05}, "partly_crystallised_but_counted_with_the_rest": {"stacks": "0 of 10", "cells_of_the_glass": "0 of 6"}, "definitions": "The barrier for holes is the channel's valence edge less the insulator's, and that for electrons is the insulator's conduction edge less the channel's. By our own rule, the glass's valence edge passes over one filled level for every 20 anions, which in oxides usually puts it 0.2 to 0.7 eV under the highest, and with nitrogen can put it further. Its conduction edge passes over up to as many empty levels that are spread over fewer than ten atoms.", "run_times": ["r²SCAN and HSE06 on the channel's crystal in our DFT code (8 atoms): 8 s on 16 vCPUs (Intel Xeon).", "melt, quench and vibrations of the glass with PET-MAD, 6 runs (123 atoms): 1,863 to 3,898 s each on 4 vCPUs (AMD EPYC).", "r²SCAN relaxation of the glass in our DFT code, 6 runs (123 atoms): 107 to 436 s each on 16 vCPUs (AMD EPYC, Intel Xeon).", "levels of the glass in our DFT code, once with HSE06 and twice with dielectric-dependent PBE0, 6 runs (123 atoms): 166 to 406 s each on 16 vCPUs (AMD EPYC, Intel Xeon).", "melt and quench of the insulator on the channel with PET-MAD, 10 runs (294 atoms): 638 to 1,647 s each on 16 vCPUs (AMD EPYC, Intel Xeon).", "r²SCAN relaxation of the stack in our DFT code, 10 runs (390 atoms): 145 to 636 s each on 16 vCPUs (AMD EPYC, Intel Xeon)."]}